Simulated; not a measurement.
{"material": "amorphous SiO₂/largely crystalline HfO₂ with an oxide layer of 50% Mg and 50% Th", "family": "dipole layers between amorphous silica and largely crystalline hafnia", "design": {"dopant": "Th", "codopant": "Mg", "share": 50}, "added_cations_1e14_per_cm2": {"Mg": 3.63, "Th": 3.63}, "method": "Learned potentials made this structure. NEP89 quenched the two films, and PET-MAD relaxed them, and then, with every mass set to 25 u, melted the middle of the stack at 5000 K, held it at 3200 K for 4.5 ps, cooled it to 1400 K in 9 ps and then to 100 K, and relaxed it. r²SCAN at 500 eV (PAW, Γ point, dipole correction) then relaxed it for up to 12 steps, towards 0.12 eV/Å. Atoms tagged 0 stayed where the potentials put them, and those tagged 2 moved as one body. The undoped stacks' and crystalline oxides' values were calculated beforehand in the DFT code, with the same PAW files. A threshold shift is the vacuum step of a blank, which is the same stack with a layer of HfO₂, less this stack's.", "check_against_measurements": "This method missed its check: for six elements, differences between mean shifts were 0.32 V off, where 0.25 was allowed and predicting no change gives 0.44. That supports a large change's direction, and not its size. The other quantities are unchecked. No measured shift was compared for Th.", "limits": "There is no silicon channel, gate metal or fixed charge, and the layer was put at the interface by hand. The potentials have no explicit long-range electrostatics. PET-MAD's energies favour large dipoles more than r²SCAN's do, so it probably exaggerates differences between layers. The slab's free faces can set its gap. The melt's height is fixed by an assumed volume for each oxide, which the added thickness mostly repeats.", "note": "This is one small glass. Its step scatters from glass to glass by 0.6 to 1.2 V, depending on the layer, so only the mean of many is a prediction. A state's shares are as the DFT code divides it among the atoms, and another division would give other shares.", "zero_of_the_shifts": "The blank only adds HfO₂ to HfO₂, which should shift nothing, yet its vacuum step lies 0.26 ± 0.05 V from that of the stack with no layer, for an unknown cause. So the zero of these shifts is unsure by about that much, and those from the blank were mostly more negative than the measured ones.", "threshold_shift_of_all_cells_V": {"mean": -0.279, "standard_error": 0.066, "cells": 128, "mean_from_the_stack_with_no_layer": -0.014}, "r2SCAN": {"vacuum_step_hafnia_less_silica_eV": -1.331, "slab_gap_eV": 4.208, "highest_filled_state_shares": {"Si": 0.02, "O": 0.95, "Hf": 0.0, "Th": 0.01, "Mg": 0.02}, "lowest_empty_state_shares": {"Si": 0.0, "O": 0.39, "Hf": 0.61, "Th": 0.0, "Mg": 0.0}, "threshold_shift_V": -0.501, "largest_force_left_eV_per_angstrom": 0.062, "dopants": {"Mg": {"effective_coordination_number": 4.31, "oxygen_bond_angstrom": 2.025, "share_of_its_oxygens_on_Si": 0.5, "share_of_its_oxygens_on_Hf": 0.44}, "Th": {"effective_coordination_number": 5.2, "oxygen_bond_angstrom": 2.325, "share_of_its_oxygens_on_Si": 0.62, "share_of_its_oxygens_on_Hf": 0.38}}, "Si_O_Si_bridges": 39, "oxygens_on_one_Si": 18, "O_O_bonds": 0}, "structure_from_the_learned_potentials": {"cell_angstrom": [10.5, 10.5, 29.0], "elements": "Si O O O O Si O Si O O O O O O O O Si O O O O Si Si O Si Si Si Si O O O O O O O O O Si O O O Si Si O O O Si O Si Si Si Si O O Si O O O O O O O Si Si O O Si Si O Si O O Hf O O O Hf O O Hf O Hf Hf Hf O O O Hf Hf Hf O O O O O O O O O O O Hf O Hf Hf O O O Hf Hf O Hf O Hf O O O O O Hf Hf O O O O O Hf O O O O Hf Hf O Hf O O O O O O O Hf Hf O Th O O O O O O O Th Th Mg Th Mg Mg O O O O Mg", "tags": "11111001100110100000000001110111011111111100100110011011011010110000000121211111112121121212121212212222112111111121222221222111221221112222122211111111111111111111", "positions_angstrom": [[1.851, 6.267, 14.792], [7.167, 2.29, 13.367], [9.251, 6.787, 11.746], [2.749, 4.396, 11.884], [4.004, 0.081, 10.306], [8.188, 0.898, 6.8], [1.486, 5.811, 5.151], [2.222, 2.934, 12.257], [1.364, 6.45, 16.376], [5.612, 6.841, 7.148], [10.018, 4.666, 8.41], [6.441, 4.018, 11.434], [7.232, 2.902, 16.024], [2.063, 1.444, 7.771], [8.778, 9.118, 10.268], [3.98, 1.221, 5.822], [5.26, 0.381, 6.393], [0.76, 6.857, 7.466], [5.217, 0.581, 7.994], [10.128, 4.132, 5.904], [8.543, 2.496, 7.127], [6.962, 6.324, 7.946], [1.515, 7.2, 6.06], [6.756, 0.891, 5.988], [4.861, 9.972, 9.102], [2.906, 5.591, 10.815], [10.107, 2.042, 10.831], [0.85, 10.138, 11.478], [9.312, 0.175, 5.826], [4.319, 2.222, 15.522], [0.193, 8.726, 11.905], [4.385, 5.423, 10.222], [3.102, 7.544, 6.274], [2.697, 6.929, 11.698], [6.078, 6.583, 11.929], [3.204, 5.381, 14.626], [6.25, 9.42, 9.723], [5.174, 7.644, 16.772], [1.419, 10.272, 9.975], [10.298, 1.638, 9.254], [6.71, 5.612, 9.369], [7.54, 1.746, 14.892], [1.259, 4.335, 5.864], [4.125, 8.691, 8.409], [1.668, 5.635, 9.733], [7.865, 5.227, 7.081], [2.407, 1.551, 6.141], [6.071, 5.738, 14.559], [7.686, 3.355, 12.26], [0.943, 5.465, 8.288], [9.067, 4.085, 7.159], [7.704, 9.161, 9.072], [3.808, 1.101, 18.287], [0.387, 9.993, 7.69], [9.053, 8.388, 11.662], [8.077, 8.764, 12.871], [1.448, 0.438, 5.445], [8.701, 2.737, 11.121], [2.144, 10.328, 12.407], [7.754, 7.709, 8.379], [1.004, 2.772, 11.177], [8.077, 10.421, 8.145], [5.932, 5.432, 10.782], [3.685, 0.272, 11.873], [0.643, 8.482, 5.508], [5.111, 9.277, 6.069], [0.287, 9.986, 6.067], [4.492, 8.036, 6.952], [2.027, 2.975, 5.407], [0.948, 0.635, 8.691], [1.867, 4.512, 7.368], [3.518, 1.885, 12.106], [8.542, 9.726, 22.31], [4.538, 9.822, 12.826], [4.661, 9.719, 23.796], [8.515, 4.448, 13.09], [10.049, 1.052, 19.72], [1.305, 0.517, 18.873], [1.551, 2.024, 16.632], [2.348, 5.972, 18.311], [1.686, 2.7, 13.732], [5.235, 8.232, 19.9], [0.707, 0.964, 23.407], [2.734, 9.804, 18.145], [7.426, 0.977, 22.027], [8.857, 6.294, 20.178], [9.384, 9.662, 20.086], [5.958, 0.972, 23.421], [7.677, 6.121, 18.436], [3.299, 6.21, 22.316], [4.119, 6.419, 17.01], [1.852, 9.712, 23.835], [8.876, 4.502, 18.188], [4.661, 6.213, 23.798], [3.577, 6.145, 19.989], [1.853, 6.209, 23.835], [8.775, 2.729, 20.156], [7.106, 6.225, 23.849], [1.856, 2.71, 23.834], [1.193, 4.344, 18.189], [4.711, 4.469, 21.833], [0.709, 7.962, 23.412], [4.707, 0.967, 21.835], [0.708, 4.462, 23.411], [2.254, 2.55, 18.531], [3.618, 2.783, 20.205], [4.664, 2.721, 23.79], [0.491, 5.979, 13.958], [7.559, 2.743, 18.236], [10.278, 7.827, 19.752], [0.83, 2.698, 19.997], [5.214, 1.066, 19.742], [2.328, 7.779, 14.327], [10.25, 4.405, 19.695], [9.954, 0.976, 21.823], [6.375, 1.141, 18.044], [9.958, 7.97, 21.828], [4.711, 7.961, 21.838], [9.911, 9.725, 23.781], [5.958, 4.472, 23.423], [8.544, 6.225, 22.316], [3.657, 4.16, 18.052], [7.429, 7.973, 22.03], [7.107, 2.723, 23.843], [7.104, 9.723, 23.84], [3.573, 9.58, 20.105], [4.944, 4.492, 19.662], [6.266, 9.815, 20.111], [2.18, 0.962, 22.019], [9.912, 6.22, 23.789], [6.188, 2.856, 19.891], [8.542, 2.726, 22.312], [3.297, 9.713, 22.318], [0.909, 6.129, 19.866], [0.081, 8.069, 16.472], [9.334, 7.535, 17.985], [9.956, 4.474, 21.827], [2.185, 7.96, 22.026], [7.429, 4.478, 22.032], [2.181, 4.461, 22.021], [9.195, 1.512, 17.962], [9.914, 2.722, 23.783], [5.96, 7.969, 23.425], [3.297, 2.713, 22.313], [10.152, 0.68, 11.738], [8.089, 6.402, 13.796], [9.06, 8.037, 15.224], [3.46, 10.12, 16.284], [5.217, 8.28, 15.302], [4.654, 8.657, 17.974], [6.7, 7.232, 17.118], [0.686, 9.902, 16.241], [6.172, 6.364, 19.776], [4.38, 7.556, 13.415], [4.954, 4.326, 15.89], [0.769, 6.836, 12.255], [2.496, 0.998, 14.921], [10.26, 1.15, 16.435], [8.184, 9.742, 14.577], [6.673, 0.39, 15.156], [6.305, 4.525, 17.961], [9.054, 1.097, 14.912], [1.458, 8.134, 18.381], [5.249, 0.657, 16.493]]}, "structure_after_r2SCAN": {"cell_angstrom": [10.5, 10.5, 29.0], "elements": "Si O O O O Si O Si O O O O O O O O Si O O O O Si Si O Si Si Si Si O O O O O O O O O Si O O O Si Si O O O Si O Si Si Si Si O O Si O O O O O O O Si Si O O Si Si O Si O O Hf O O O Hf O O Hf O Hf Hf Hf O O O Hf Hf Hf O O O O O O O O O O O Hf O Hf Hf O O O Hf Hf O Hf O Hf O O O O O Hf Hf O O O O O Hf O O O O Hf Hf O Hf O O O O O O O Hf Hf O Th O O O O O O O Th Th Mg Th Mg Mg O O O O Mg", "tags": "11111001100110100000000001110111011111111100100110011011011010110000000121211111112121121212121212212222112111111121222221222111221221112222122211111111111111111111", "positions_angstrom": [[2.154, 6.468, 14.801], [7.333, 2.416, 13.302], [9.532, 6.894, 11.916], [2.626, 4.644, 11.978], [3.998, 0.12, 10.286], [8.188, 0.898, 6.8], [1.486, 5.811, 5.151], [2.177, 3.124, 12.202], [1.803, 6.847, 16.37], [5.612, 6.841, 7.148], [10.018, 4.666, 8.41], [6.453, 4.162, 11.506], [7.61, 3.225, 15.907], [2.063, 1.444, 7.771], [8.775, 9.079, 10.32], [3.98, 1.221, 5.822], [5.26, 0.381, 6.393], [0.76, 6.857, 7.466], [5.217, 0.581, 7.994], [10.128, 4.132, 5.904], [8.543, 2.496, 7.127], [6.962, 6.324, 7.946], [1.515, 7.2, 6.06], [6.756, 0.891, 5.988], [4.861, 9.972, 9.102], [2.906, 5.711, 10.785], [10.114, 2.211, 10.731], [0.844, 10.35, 11.521], [9.312, 0.175, 5.826], [4.681, 2.563, 15.477], [0.201, 8.975, 12.054], [4.324, 5.272, 10.162], [3.102, 7.544, 6.274], [2.89, 7.128, 11.558], [5.889, 6.746, 11.686], [3.54, 5.646, 14.647], [6.254, 9.428, 9.732], [5.618, 8.006, 16.675], [1.392, 10.314, 10.002], [10.313, 1.688, 9.195], [6.686, 5.58, 9.335], [7.812, 1.982, 14.827], [1.259, 4.335, 5.864], [4.125, 8.691, 8.409], [1.68, 5.701, 9.704], [7.865, 5.227, 7.081], [2.407, 1.551, 6.141], [6.481, 6.039, 14.473], [7.78, 3.52, 12.199], [0.943, 5.465, 8.288], [9.067, 4.085, 7.159], [7.719, 9.157, 9.094], [4.3, 1.491, 18.23], [0.387, 9.993, 7.69], [9.121, 8.444, 11.751], [8.106, 8.751, 12.962], [1.448, 0.438, 5.445], [8.71, 2.932, 10.973], [2.174, 10.57, 12.389], [7.754, 7.709, 8.379], [1.013, 2.945, 11.072], [8.077, 10.421, 8.145], [5.854, 5.458, 10.715], [3.694, 0.5, 11.815], [0.643, 8.482, 5.508], [5.111, 9.277, 6.069], [0.287, 9.986, 6.067], [4.492, 8.036, 6.952], [2.027, 2.975, 5.407], [0.948, 0.635, 8.691], [1.867, 4.512, 7.368], [3.514, 2.125, 11.957], [9.097, 10.146, 22.242], [4.576, 10.185, 12.865], [5.216, 10.139, 23.728], [8.679, 4.556, 13.024], [10.536, 1.464, 19.627], [1.786, 0.89, 18.821], [1.966, 2.397, 16.585], [2.834, 6.373, 18.255], [1.694, 2.782, 13.677], [5.77, 8.654, 19.83], [1.262, 1.384, 23.339], [3.237, 10.181, 18.172], [7.982, 1.397, 21.958], [9.362, 6.701, 20.092], [9.868, 10.079, 20.038], [6.514, 1.392, 23.352], [8.166, 6.55, 18.339], [3.854, 6.63, 22.248], [4.572, 6.794, 16.976], [2.407, 10.132, 23.766], [9.361, 4.931, 18.074], [5.216, 6.633, 23.729], [4.093, 6.55, 19.927], [2.409, 6.629, 23.766], [9.287, 3.159, 20.074], [7.662, 6.645, 23.78], [2.412, 3.13, 23.765], [1.677, 4.756, 18.113], [5.266, 4.889, 21.764], [1.264, 8.382, 23.343], [5.262, 1.387, 21.767], [1.264, 4.882, 23.342], [2.72, 2.941, 18.412], [4.148, 3.186, 20.137], [5.219, 3.141, 23.721], [0.74, 6.075, 14.091], [8.036, 3.155, 18.165], [10.751, 8.245, 19.665], [1.322, 3.105, 19.893], [5.716, 1.507, 19.686], [2.458, 7.936, 14.095], [10.743, 4.822, 19.604], [10.509, 1.396, 21.755], [6.849, 1.566, 17.987], [10.514, 8.39, 21.759], [5.267, 8.381, 21.77], [10.467, 10.145, 23.713], [6.513, 4.892, 23.354], [9.1, 6.645, 22.247], [4.137, 4.538, 17.987], [7.984, 8.393, 21.962], [7.662, 3.143, 23.774], [7.659, 10.143, 23.771], [4.102, 9.98, 20.064], [5.44, 4.897, 19.584], [6.777, 10.244, 20.034], [2.736, 1.382, 21.951], [10.468, 6.64, 23.72], [6.714, 3.282, 19.835], [9.098, 3.146, 22.243], [3.852, 10.133, 22.249], [1.4, 6.554, 19.785], [0.561, 8.522, 16.379], [9.786, 7.987, 17.9], [10.511, 4.894, 21.758], [2.74, 8.38, 21.958], [7.984, 4.899, 21.963], [2.736, 4.881, 21.952], [9.672, 1.925, 17.869], [10.47, 3.142, 23.715], [6.515, 8.389, 23.356], [3.852, 3.133, 22.244], [10.141, 0.894, 11.703], [8.665, 6.433, 14.027], [9.547, 8.348, 15.168], [3.823, 10.441, 16.284], [5.508, 8.57, 15.185], [5.192, 9.051, 17.895], [7.17, 7.589, 16.948], [1.058, 10.348, 16.006], [6.691, 6.802, 19.685], [4.697, 7.818, 13.281], [5.371, 4.655, 15.826], [1.126, 7.242, 12.486], [2.902, 1.292, 14.855], [10.618, 1.593, 16.239], [8.401, 9.921, 14.577], [6.952, 0.643, 15.194], [6.786, 4.932, 17.882], [9.309, 1.331, 14.818], [1.912, 8.573, 18.305], [5.593, 1.03, 16.528]]}, "run_times": ["melt and quench of 2 cells with the learned potential PET-MAD, 64 runs (164 atoms): 2,047 to 6,307 s each on 4 vCPUs (AMD EPYC, Intel Xeon).", "r²SCAN relaxation, 128 runs (164 atoms): 174 to 1,179 s each on 16 vCPUs (AMD EPYC, Intel Xeon).", "HSE06 single point, 4 runs (164 atoms): 700 to 747 s each on 16 vCPUs (AMD EPYC)."]}